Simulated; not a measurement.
{"case": "Pt in place of Co at the interface of CoSi₂(111) on Si(111), type B", "method": "The results below are calculated by density functional theory, and not measured. Each follows the name of its functional. The learned potential PET-MAD relaxed 97 starting structures. From its lowest, r²SCAN in our DFT code (PAW, 500 eV, Gaussian smearing of 0.1 eV) relaxed 10 to 0.02 eV/Å on a shifted 3×3 k-mesh, and gave the listed sites' values on 6×6. The slab has a dipole correction. Its two ends are held, at the distance that PET-MAD's relaxation or else the clean cell gave, unless r²SCAN's stress across it was over 0.3 GPa and so reset that. HSE06, also in our DFT code, ran on the whole cell at r²SCAN's structures. Its value is its difference from r²SCAN on 4×4, added to r²SCAN's. Taking that on 3×3 instead moves the energies and shifts that are given by up to 0.01 eV. For 2 of HSE06's sites our DFT code warned that a state with a gap or unpaired electrons might lie lower, which wasn't pursued. Band edges are the bulk crystal's in the same functional, placed in the cell by the potential at its atoms. For the lower density, only each region's lowest site, and any undistorted rival of a distorted one, were relaxed again by r²SCAN in a wider cell, with spin where they had it and values on 3×3. The meshes leave a change of under about 0.03 eV between the densities unresolved. A site has spin only where a moment is given. Nothing has spin–orbit coupling.", "check_against_measurements": "This method failed its check against measurements: r²SCAN missed 14 segregation and partition energies at silicides and germanides by 0.46 eV (root mean square), against 0.28 eV for guessing zero, though nearly all of those rest on one study each and about half weren't at equilibrium. Its shifts at the lowest site missed 22 measured changes in the effective barrier, mostly at unknown densities of dopant, by 0.26 eV, against 0.29 eV for guessing no change, and had the right sign for only 11 of the 15 that were 0.1 eV or more. No measurement tested the segregation energy from the semiconductor's interior, which site is lowest, the barriers themselves, or any value in HSE06 or at the lower density.", "numerical_checks": "In 24 cases at contacts, r²SCAN single points in VASP came within 0.08 eV of our DFT code's for one segregation energy each and any shift, and a finer k-mesh moved those by up to 0.04 eV. A longer search found no lower site for that energy but for a form of Se in Si that only a dense sheet can take. A slab thinner by a fifth moved four dopants' energies at one contact by up to 0.07 eV from the semiconductor's interior and 0.13 eV from the metal's.", "limits": "This is one ordered interface at 0 K, with one dopant atom in each cell. It has no steps, dislocations, vacancies, clusters or second phases, which can dominate a real sample, and nothing tests whether so much of the dopant would dissolve.", "interface": "Calculated figures here are r²SCAN's, unless another method is named. CoSi₂ (fluorite type, space group Fm-3m, with a = 5.32 Å before straining) is laid with its (111) face on Si(111), and its [−1 0 1] direction along the semiconductor's [1 0 −1]. The semiconductor has r²SCAN's own lattice, and the contact is strained to fit it, by +2.4% both along that direction and across it. That leaves it under a mean tension of 5.6 GPa, which a relaxed film lacks. That stress lowers a dopant's energy inside the contact by about 0.18 eV for each 5 Å³ that it adds, and does the opposite for one that shrinks the crystal. The Si ends in a plane of 4 Si. The next plane has 4 Si, and the one over it 4 Co. The bonds from the semiconductor to the contact, up to 1.2 times the sum of the covalent radii, are 4 Si–Co of 2.35 Å. In type B the silicide is turned by 180° about the normal. Each Co atom at the interface has eight Si neighbours. The slab has 29 Å of the semiconductor under 16 Å of the contact. The contact's far face is held on the strained crystal's sites, and is bare. Hydrogen closes every bond of the semiconductor's far face. The learned potential PET-MAD searched over where each crystal ends and how the two lie, with single atoms of Co and Si added or removed, and r²SCAN relaxed 5 of its lowest structures. The lowest of those was taken. Short anneals with that potential then found no lower arrangement of the same atoms. The search may have missed a lower structure, and kept only abrupt ones, so any mixing or further reaction of the two crystals is left out. The structure wasn't compared with a measured one.", "definitions": "The segregation energy is that of the cell with Pt on the lowest site found at the interface, less that with it on the lowest found in one side's interior, both in place of Co. It is negative where the dopant prefers the interface, which reaches from about 3.1 Å under the boundary to 2.9 Å over it. The boundary is the height at which Si, below, meets CoSi₂. The energies in sites count from that lowest site at the interface. Every cell is neutral and has one dopant, so in an interior too the dopants form a sheet. Its carriers can pass to the other side, 1 to 2 nm away, so that reference isn't a bulk crystal's at a set Fermi level. The shift is the doped cell's barrier for electrons less the clean cell's, from the electrostatic potential at the deep atoms of each side, so that it includes any band bending in the first 1 to 2 nm. The barrier for holes changes by as much the other way. A barrier lies between the Fermi level and a band edge of bulk Si, and is negative where the Fermi level is in that band. Pt was also tried in place of Si or as an interstitial, with DFT only where the potential put that near the lowest. Sites that replace different atoms are compared at the chemical potentials that the crystals Si and CoSi₂ set.", "warnings": ["In r²SCAN the fit leaves CoSi₂ under a mean tension of 5.6 GPa, which can move a misfitting dopant's energy there by tenths of an eV from a relaxed film's.", "Some of these results are doubtful; see the notes after them."], "dopant_density_in_1e14_per_cm2": 1.95, "segregation_energy_eV": {"from the interior of CoSi₂": {"r2SCAN": 0.47, "HSE06": 0.5}}, "electron_barrier_shift_eV": {"r2SCAN": -0.11, "HSE06": -0.18}, "lowest_site_at_the_interface": {"relaxed_in": "r2SCAN", "place": "the second atomic layer of CoSi₂", "sort": "in place of Co", "height_over_the_boundary_A": 1.1, "neighbours": "8 Si at 2.37 to 2.69 Å", "replaces_atom": 79}, "barriers_eV": {"r2SCAN": {"clean": {"for electrons": 0.53, "for holes": 0.25}, "doped": {"for electrons": 0.42, "for holes": 0.36}}, "HSE06": {"clean": {"for electrons": 0.71, "for holes": 0.45}, "doped": {"for electrons": 0.53, "for holes": 0.63}}}, "at_a_lower_density_in_r2SCAN": {"dopant_density_in_1e14_per_cm2": 0.65, "segregation_energy_eV": {"from the interior of CoSi₂": 0.42}, "electron_barrier_shift_eV": -0.04, "neighbours_at_the_interface": "8 Si at 2.39 to 2.67 Å"}, "over_all_sorts_of_site_in_r2SCAN": {"lowest_sort": {"at the interface": "in place of Co", "inside Si": "in place of Si", "inside CoSi₂": "in place of Co"}, "segregation_energy_eV": {"from the interior of Si": -1.24, "from the interior of CoSi₂": 0.47}, "electron_barrier_shift_eV": -0.11}, "sites": [{"relaxed_in": "r2SCAN", "place": "the interior of Si", "sort": "in place of Si", "height_over_the_boundary_A": -14.5, "neighbours": "4 Si at 2.33 to 2.35 Å", "replaces_atom": 36, "counts_as_the_interface": false, "energy_eV": {"r2SCAN": 1.24}, "raises_the_upper_ends_levels_against_the_lowers_by_eV": {"r2SCAN": 0.32}}, {"relaxed_in": "r2SCAN", "place": "the first atomic layer of Si", "sort": "in place of Si", "height_over_the_boundary_A": -0.9, "neighbours": "6 Si at 2.37 to 2.80 Å and 1 Co at 2.51 Å", "replaces_atom": 72, "counts_as_the_interface": true, "energy_eV": {"r2SCAN": 0.09}, "electron_barrier_shift_eV": {"r2SCAN": 0.22}}, {"relaxed_in": "r2SCAN", "place": "the second atomic layer of CoSi₂", "sort": "in place of Co", "height_over_the_boundary_A": 1.1, "neighbours": "8 Si at 2.37 to 2.69 Å", "replaces_atom": 79, "counts_as_the_interface": true, "energy_eV": {"r2SCAN": 0.0, "HSE06": 0.0}, "electron_barrier_shift_eV": {"r2SCAN": -0.11, "HSE06": -0.18}}, {"relaxed_in": "r2SCAN", "place": "the interior of CoSi₂", "sort": "in place of Co", "height_over_the_boundary_A": 7.5, "neighbours": "8 Si at 2.46 to 2.48 Å", "replaces_atom": 113, "counts_as_the_interface": false, "energy_eV": {"r2SCAN": -0.47, "HSE06": -0.5}}], "change_in_an_electrons_potential_energy": {"about": "In r²SCAN, with the dopant on that lowest site: the median over the other atoms in slices of 4 Å, against the deep atoms of Si.", "height_over_the_boundary_A": [-30, -27, -22, -17, -14, -10, -6, -2, 2, 6, 10, 14, 17], "eV": [0.0, 0.0, 0.0, 0.0, 0.0, 0.0, -0.01, -0.03, 0.0, 0.07, 0.11, 0.11, 0.11]}, "structures": {"about": "Cartesian positions in Å, both relaxed in r²SCAN. The doped one has the lowest site at the interface, and began from PET-MAD's relaxed structure. Atoms count from 1.", "cell": [[7.6993, 0.0, 0.0], [-3.8496, 6.6678, 0.0], [0.0, 0.0, 61.9063]], "boundary_z": 38.22, "held_atoms": [1, 2, 8, 9, 15, 16, 22, 23, 29, 30, 31, 32, 120, 122, 123, 131, 133, 134, 142, 144, 145, 153, 155, 156], "clean": ["Si -1.916 3.330 7.995", "Si 0.008 4.442 8.755", "Si 0.011 4.439 11.109", "Si 1.936 5.550 11.895", "Si 1.938 5.548 14.251", "Si -3.836 6.660 15.037", "Si -3.834 6.658 17.394", "Si -3.840 6.665 7.995", "Si 1.934 1.108 8.755", "Si 1.936 1.105 11.109", "Si 3.861 2.217 11.895", "Si 3.863 2.215 14.251", "Si -1.911 3.326 15.037", "Si -1.909 3.324 17.394", "Si 1.934 3.331 7.996", "Si 3.859 4.442 8.755", "Si 3.861 4.439 11.109", "Si -1.913 5.550 11.895", "Si -1.911 5.548 14.252", "Si 0.013 6.660 15.037", "Si 0.015 6.658 17.394", "Si 0.009 6.664 7.995", "Si 5.783 1.107 8.755", "Si 5.786 1.105 11.109", "Si 0.011 2.217 11.895", "Si 0.013 2.215 14.251", "Si 1.938 3.326 15.037", "Si 1.940 3.324 17.394", "H -1.917 3.331 6.500", "H -3.843 6.665 6.500", "H 1.934 3.329 6.501", "H 0.007 6.664 6.500", "Si 1.940 1.101 18.180", "Si 1.942 1.100 20.537", "Si 3.867 2.211 21.322", "Si 3.869 2.209 23.679", "Si -1.906 3.320 24.465", "Si -1.904 3.319 26.822", "Si 0.021 4.430 27.608", "Si 0.022 4.428 29.965", "Si 1.947 5.540 30.750", "Si 0.015 4.435 18.180", "Si 0.017 4.433 20.537", "Si 1.942 5.545 21.322", "Si 1.944 5.543 23.679", "Si -3.831 6.654 24.465", "Si -3.828 6.652 26.822", "Si 1.946 1.096 27.608", "Si 1.947 1.094 29.965", "Si 3.872 2.206 30.750", "Si 5.790 1.101 18.180", "Si 5.792 1.100 20.537", "Si 0.017 2.211 21.322", "Si 0.019 2.209 23.679", "Si 1.944 3.320 24.465", "Si 1.946 3.319 26.822", "Si 3.870 4.430 27.608", "Si 3.872 4.428 29.965", "Si -1.903 5.540 30.750", "Si 3.865 4.435 18.180", "Si 3.867 4.434 20.537", "Si -1.908 5.545 21.322", "Si -1.906 5.543 23.679", "Si 0.019 6.654 24.465", "Si 0.021 6.652 26.822", "Si 5.795 1.096 27.608", "Si 5.797 1.095 29.965", "Si 0.022 2.206 30.750", "Si 1.948 5.539 33.107", "Si -3.827 6.650 33.893", "Si -3.823 6.648 36.241", "Si 1.951 1.092 37.137", "Si 0.019 2.199 39.100", "Si 0.023 2.205 33.107", "Si 1.948 3.316 33.893", "Si 1.952 3.315 36.241", "Si 3.876 4.426 37.137", "Si 1.944 5.532 39.100", "Co 5.794 1.087 39.485", "Si 5.798 1.085 41.914", "Si 1.945 3.310 40.379", "Co 0.021 6.643 42.619", "Si -0.001 6.655 44.929", "Si 0.017 2.200 43.371", "Co 0.020 4.421 39.484", "Si 0.024 4.419 41.914", "Si 3.870 6.644 40.379", "Co 5.795 3.309 42.619", "Si 5.773 3.321 44.929", "Si 1.941 5.534 43.371", "Si -1.902 5.538 33.108", "Si 0.023 6.650 33.893", "Si 0.027 6.648 36.241", "Si 5.801 1.092 37.138", "Si 3.869 2.199 39.100", "Si 3.873 2.205 33.107", "Si -1.902 3.316 33.893", "Si -1.898 3.314 36.241", "Si 0.026 4.426 37.137", "Si -1.905 5.532 39.100", "Co 1.944 1.087 39.484", "Si 1.949 1.085 41.914", "Si 5.795 3.310 40.379", "Co 3.870 6.643 42.619", "Si 3.849 6.655 44.929", "Si 3.866 2.200 43.371", "Co 3.869 4.421 39.485", "Si 3.874 4.419 41.914", "Si 0.020 6.644 40.379", "Co 1.946 3.309 42.619", "Si 1.924 3.321 44.929", "Si -1.908 5.534 43.371", "Co -1.926 5.544 45.662", "Si -1.922 5.541 47.957", "Si 5.772 1.100 46.368", "Co 3.847 4.433 48.674", "Si 3.862 4.424 50.980", "Si -0.007 6.658 49.381", "Co 1.934 3.315 51.678", "Si 1.925 3.321 53.972", "Si -1.920 5.540 52.421", "Co 0.000 2.209 54.689", "Si 3.850 4.431 55.406", "Co -0.001 2.210 45.662", "Si 0.003 2.207 47.957", "Si 3.847 4.434 46.368", "Co 5.772 1.099 48.674", "Si 5.787 1.091 50.980", "Si 1.918 3.324 49.381", "Co 0.009 6.649 51.678", "Si 0.000 6.654 53.972", "Si 0.004 2.206 52.421", "Co -1.925 5.543 54.689", "Si 5.774 1.097 55.406", "Co 1.924 5.544 45.662", "Si 1.928 5.541 47.957", "Si 1.922 1.100 46.368", "Co -0.003 4.433 48.674", "Si 0.012 4.424 50.980", "Si 3.843 6.658 49.381", "Co 5.783 3.315 51.678", "Si 5.774 3.321 53.972", "Si 1.929 5.540 52.421", "Co 3.850 2.209 54.689", "Si 0.000 4.431 55.406", "Co 3.848 2.210 45.662", "Si 3.853 2.207 47.957", "Si -0.003 4.434 46.368", "Co 1.922 1.099 48.674", "Si 1.937 1.091 50.980", "Si 5.768 3.324 49.381", "Co 3.858 6.649 51.678", "Si 3.850 6.654 53.972", "Si 3.854 2.206 52.421", "Co 1.925 5.543 54.689", "Si 1.925 1.097 55.406"], "doped": ["Si -1.916 3.330 7.889", "Si 0.008 4.442 8.649", "Si 0.006 4.442 11.003", "Si 1.931 5.553 11.789", "Si 1.929 5.553 14.145", "Si -3.846 6.665 14.930", "Si -3.848 6.665 17.287", "Si -3.840 6.665 7.889", "Si 1.934 1.108 8.649", "Si 1.931 1.108 11.003", "Si 3.855 2.219 11.789", "Si 3.853 2.220 14.145", "Si -1.922 3.331 14.930", "Si -1.923 3.331 17.287", "Si 1.934 3.331 7.890", "Si 3.859 4.442 8.649", "Si 3.856 4.442 11.003", "Si -1.919 5.553 11.789", "Si -1.921 5.554 14.145", "Si 0.003 6.665 14.930", "Si 0.001 6.665 17.287", "Si 0.009 6.664 7.889", "Si 5.783 1.107 8.649", "Si 5.781 1.108 11.003", "Si 0.006 2.219 11.789", "Si 0.004 2.220 14.145", "Si 1.928 3.331 14.931", "Si 1.926 3.331 17.288", "H -1.917 3.331 6.394", "H -3.843 6.665 6.395", "H 1.934 3.329 6.395", "H 0.007 6.664 6.394", "Si 1.926 1.109 18.073", "Si 1.924 1.109 20.430", "Si 3.849 2.220 21.215", "Si 3.847 2.221 23.572", "Si -1.929 3.332 24.360", "Si -1.931 3.332 26.718", "Si -0.004 4.443 27.499", "Si -0.003 4.442 29.856", "Si 1.917 5.555 30.652", "Si 0.001 4.443 18.073", "Si -0.001 4.443 20.430", "Si 1.923 5.555 21.214", "Si 1.921 5.556 23.571", "Si -3.854 6.667 24.359", "Si -3.856 6.667 26.717", "Si 1.918 1.114 27.498", "Si 1.917 1.115 29.854", "Si 3.840 2.223 30.650", "Si 5.775 1.109 18.071", "Si 5.774 1.109 20.428", "Si -0.002 2.220 21.214", "Si -0.004 2.221 23.571", "Si 1.921 3.333 24.353", "Si 1.919 3.333 26.707", "Si 3.840 4.443 27.498", "Si 3.838 4.442 29.854", "Si -1.933 5.556 30.618", "Si 3.851 4.443 18.073", "Si 3.849 4.443 20.430", "Si -1.926 5.554 21.217", "Si -1.928 5.555 23.575", "Si -0.003 6.667 24.359", "Si -0.005 6.667 26.717", "Si 5.768 1.111 27.507", "Si 5.767 1.110 29.866", "Si -0.007 2.222 30.651", "Si 1.914 5.555 33.014", "Si -3.846 6.659 33.782", "Si -3.828 6.649 36.131", "Si 1.909 1.115 37.077", "Si 0.141 2.260 38.974", "Si -0.009 2.222 33.013", "Si 1.913 3.334 33.805", "Si 1.912 3.334 36.161", "Si 3.832 4.447 37.077", "Si 1.954 5.398 38.978", "Pt 5.799 1.085 39.288", "Si 5.800 1.085 41.983", "Si 1.945 3.309 40.380", "Co 0.023 6.643 42.593", "Si 0.004 6.651 44.914", "Si 0.025 2.204 43.379", "Co 0.019 4.423 39.432", "Si 0.028 4.417 41.905", "Si 3.943 6.603 40.364", "Co 5.797 3.308 42.593", "Si 5.780 3.319 44.914", "Si 1.943 5.525 43.379", "Si -1.937 5.555 32.964", "Si -0.028 6.660 33.778", "Si -0.039 6.656 36.126", "Si 5.763 1.112 36.835", "Si 3.761 2.263 38.987", "Si 3.837 2.223 33.010", "Si -1.938 3.350 33.778", "Si -1.940 3.365 36.126", "Si -0.018 4.449 37.072", "Si -1.900 5.531 38.984", "Co 1.952 1.077 39.440", "Si 1.949 1.088 41.906", "Si 5.798 3.392 40.364", "Co 3.871 6.644 42.594", "Si 3.855 6.652 44.914", "Si 3.861 2.203 43.376", "Co 3.883 4.422 39.439", "Si 3.871 4.418 41.906", "Si -0.049 6.602 40.364", "Co 1.947 3.309 42.599", "Si 1.929 3.318 44.917", "Si -1.907 5.534 43.375", "Co -1.921 5.541 45.656", "Si -1.923 5.541 47.953", "Si 5.776 1.097 46.366", "Co 3.846 4.433 48.672", "Si 3.863 4.425 50.977", "Si -0.008 6.658 49.379", "Co 1.935 3.315 51.677", "Si 1.925 3.321 53.972", "Si -1.919 5.540 52.423", "Co 0.000 2.209 54.689", "Si 3.850 4.431 55.406", "Co 0.004 2.207 45.659", "Si 0.003 2.207 47.955", "Si 3.852 4.431 46.365", "Co 5.770 1.100 48.673", "Si 5.788 1.090 50.978", "Si 1.917 3.324 49.380", "Co 0.010 6.649 51.677", "Si 0.000 6.654 53.972", "Si 0.006 2.206 52.424", "Co -1.925 5.543 54.689", "Si 5.774 1.098 55.406", "Co 1.928 5.542 45.659", "Si 1.928 5.541 47.955", "Si 1.927 1.096 46.365", "Co -0.004 4.433 48.674", "Si 0.014 4.424 50.978", "Si 3.842 6.658 49.380", "Co 5.785 3.315 51.677", "Si 5.774 3.321 53.972", "Si 1.931 5.540 52.424", "Co 3.850 2.209 54.689", "Si 0.000 4.431 55.406", "Co 3.854 2.207 45.657", "Si 3.851 2.207 47.954", "Si 0.001 4.431 46.366", "Co 1.921 1.099 48.672", "Si 1.938 1.090 50.977", "Si 5.767 3.324 49.379", "Co 3.860 6.649 51.677", "Si 3.850 6.654 53.972", "Si 3.855 2.206 52.423", "Co 1.925 5.543 54.689", "Si 1.925 1.098 55.406"]}, "notes_on_the_results": {"warnings": ["On some of the other sites r²SCAN's Fermi level reaches a band edge, which limits their shifts.", "In r²SCAN Pt lies lower inside CoSi₂ than on any site that was found at the interface."]}, "run_times": ["r²SCAN relaxation in our DFT code, 13 runs (156 to 157 atoms): 120 to 625 s each on 16 vCPUs (AMD EPYC).", "search of the dopant's sites with the learned potential PET-MAD (156 atoms): 454 s on 16 vCPUs (AMD EPYC).", "r²SCAN single point in our DFT code, 14 runs (2 to 156 atoms): 3 to 536 s each on 16 vCPUs (AMD EPYC, Intel Xeon).", "r²SCAN single point in our DFT code, 4 runs (156 to 468 atoms): 395 to 1,038 s each on 32 vCPUs (AMD EPYC).", "HSE06 single point in our DFT code, 6 runs (156 atoms): 227 to 503 s each on 32 vCPUs (AMD EPYC).", "r²SCAN relaxation in our DFT code, 3 runs (468 atoms): 576 to 793 s each on 32 vCPUs (AMD EPYC).", "r²SCAN band edges of a bulk crystal in our DFT code, 2 runs (2 atoms): 5 s each on 16 vCPUs (AMD EPYC).", "HSE06 band edges of a bulk crystal in our DFT code (2 atoms): 7 s on 16 vCPUs (AMD EPYC)."]}